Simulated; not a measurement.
{"formula": "IrPt3Zn4", "space_group": "P4/mmm", "property": "Bader charges", "method": {"name": "r²SCAN, with Bader's analysis of the density", "program": "our DFT code", "known_error": "In our tests on over 100 crystals, our DFT code's and VASP's mean charges of an element differed by 0.01 e in the median, and by about 0.3 e at most, in perchlorates, where our DFT code's match a calculation with all the electrons."}, "notes": ["A Bader charge is not an oxidation state: in a salt it's usually smaller, and in an alloy it also counts how the atoms share the space.", "Our own script averages the atoms' charges, and gives any maximum of the density on a bond between two like atoms of a non-metal or metalloid to those atoms.", "Electrons between the atoms, as in an electride, count as an atom's unless the density has a maximum there.", "The values leave out spin–orbit coupling."], "structure": {"cell": {"a": 2.852, "c": 13.807}, "sites": [["Ir", "1a", 0, 0, 0], ["Pt", "1b", 0, 0, 0.5], ["Pt", "2g", 0, 0, 0.2482], ["Zn", "2h", 0.5, 0.5, 0.1215], ["Zn", "2h", 0.5, 0.5, 0.3734]], "relaxed_in": "r²SCAN", "starting_structure": "a calculated one from the Alexandria database"}, "values": {"mean_charges_e": {"Ir": -0.65, "Pt": -0.65, "Zn": 0.65}, "mean_basin_volumes_Å3": {"Ir": 17.8, "Pt": 18.2, "Zn": 10.0}}, "ground_state": {"method": "r²SCAN", "program": "our DFT code", "energy_above_hull_meV_per_atom": 28, "magnetic_order": "none"}, "run_times": {"this_property": ["Our DFT code, r²SCAN single point with Bader charges (8 atoms, 864 k-points): 32 s on 4 vCPUs (AMD EPYC)."]}}